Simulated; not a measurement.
{"formula": "Sr8Sb5Br", "space_group": "I-4", "property": "relaxed structure and formation energy", "method": {"name": "r²SCAN+rVV10", "program": "dft"}, "notes": ["A learned potential took the relaxation's first steps, and DFT finished it. No distortion of lower symmetry was looked for, except any that an order of spins or orbitals brings, so the crystal may be unstable against one.", "The values with spin–orbit coupling rest on a further run, with no atom moved. All the others leave it out.", "The hull is built from a list of measured and predicted phases of these elements, in the same method. Most of those were relaxed by a learned potential and then loosely by DFT, which in a few left the potential's cell as it was.", "A label such as Sr1 counts that element's sites, in the structure's order.", "Our list of phases has no other structure of this formula, so none was compared.", "The gap in r²SCAN+rVV10 is typically 20 to 30% too narrow, by our tests.", "With spin–orbit coupling a gap in r²SCAN+rVV10 is usually too narrow, so it needn't be nearer the real one than the gap without."], "values": {"formation_energy_eV_per_atom": -1.418, "energy_above_hull_meV_per_atom": 7, "cohesive_energy_eV_per_atom": 3.63, "band_gap_eV": 1.38, "gap_is_direct": true, "least_direct_gap_eV": 1.38, "density_g_per_cm3": 4.71, "volume_Å3_per_atom": 35.02, "magnetic_order": "none", "formation_energy_with_spin_orbit_eV_per_atom": -1.418, "band_gap_with_spin_orbit_eV": 1.23, "least_direct_gap_with_spin_orbit_eV": 1.23, "dimensions_of_bonding": 3, "is_polar": false, "nearest_neighbours_Å": {"Sr–Sb": 3.26, "Sr–Br": 3.36}, "neighbours": {"Sr1": "5 Sb at 3.31 to 3.58 Å, 1 Br at 3.36 Å and 3 Sr (1 at 3.71, 1 at 3.74 and 1 at 3.94 Å)", "Sr2": "5 Sb at 3.26 to 3.61 Å, 1 Br at 3.74 Å and 3 Sr (1 at 3.74, 1 at 3.94 and 1 at 3.95 Å)", "Sb1": "8 Sr (4 at 3.29 and 4 at 3.52 Å)", "Sb2": "8 Sr at 3.26 to 3.61 Å", "Br": "8 Sr (4 at 3.36 and 4 at 3.74 Å)"}, "lowest_mixture_of_other_formulas": [{"formula": "Sr5Sb3Br", "space_group": "P6_3/mcm", "share_of_atoms": 0.643, "formation_energy_eV_per_atom": -1.519, "structure_is_by_analogy": true}, {"formula": "Sr3Sb2", "space_group": "Pnma", "share_of_atoms": 0.357, "formation_energy_eV_per_atom": -1.257, "structure_is_by_analogy": true}], "energy_above_that_mixture_meV_per_atom": 7}, "structure": {"cell": {"a": 9.913, "c": 9.979}, "sites": [["Sr", "8g", 0.0715, 0.1727, 0.3003], ["Sr", "8g", 0.0758, 0.3158, 0.9323], ["Sb", "2a", 0, 0, 0], ["Sb", "8g", 0.1309, 0.2495, 0.6173], ["Br", "2c", 0, 0.5, 0.25]], "relaxed_in": "r²SCAN+rVV10", "before_relaxation": {"source": "a calculated one from the Alexandria database", "space_group": "I-4", "cell": {"a": 10.002, "c": 10.082}, "sites": [["Sr", "8g", 0.0703, 0.1737, 0.3008], ["Sr", "8g", 0.0752, 0.3144, 0.93], ["Sb", "2a", 0, 0, 0], ["Sb", "8g", 0.1311, 0.2495, 0.6166], ["Br", "2c", 0, 0.5, 0.25]]}}, "notes_on_the_results": {"notes": ["The formation energy is relative to fcc Sr (ferromagnetic in r²SCAN+rVV10, unlike the real metal; the moments lower that metal by about 8 meV per Sr atom), rhombohedral Sb and solid Br₂.", "The relaxed crystal is itself among the listed phases, one from Alexandria.", "No moments survive from a start with parallel spins.", "The band gap is direct, at Γ."], "on_the_method": {"known_error": "On compounds with a large volume per atom in our tests, it missed measured formation enthalpies by 0.06 eV per atom and volumes by 1.7% on average. Its competing phases and elements may have used any of our builds. Put on one zero, their energies agreed within 0.13 meV per atom in nine of ten, but about one magnetic run in fifty ended in another state."}}, "run_times": {"relaxation_and_ground_state": ["The learned potential PET-MAD, first guess at the structure, which DFT may not use (14 atoms): 9 s on 4 vCPUs (Intel Xeon).", "r²SCAN+rVV10 single point, 2 runs (14 atoms): 9 s (16 k-points) and 60 s (3×3×3 k-mesh, spin-polarised) on 4 vCPUs (Intel Xeon).", "r²SCAN+rVV10 relaxation, 2 runs (14 atoms): 10 s (3×3×3 k-mesh, 5 steps) and 14 s (96 k-points, 2 steps) on 16 vCPUs.", "r²SCAN+rVV10 single point with band energies (14 atoms, 3×3×3 k-mesh, bands at 34 k-points): 9 s on 16 vCPUs (AMD EPYC).", "r²SCAN+rVV10 single point with band energies (14 atoms, 3×3×3 k-mesh, bands at 3 k-points): 12 s on 4 vCPUs (Intel Xeon).", "r²SCAN+rVV10+SOC single point with band energies, 2 runs (14 atoms, 16 k-points): 15 s (bands at 8 k-points) and 20 s (with a search for the band edges over many further k-points) on 16 vCPUs (AMD EPYC).", "Together these used 24 vCPU-minutes."]}}